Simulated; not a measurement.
{"material": "amorphous B₀.₉Ca₀.₁O₁.₄₅ on GaSb", "family": "amorphous insulators on silicon, germanium and other cubic channels", "design": {"channel": "GaSb", "host": "B", "guest": "Ca", "share": 0.1, "nitrogen": 0}, "what": "one cell of amorphous B₀.₉Ca₀.₁O₁.₄₅", "formula": "Ca5B48O77", "method": "Quenched from the melt with the learned potential PET-MAD, which also gave the vibrations, and relaxed with its cell in r²SCAN (our DFT code). The gap with vibrations is from one snapshot, so its difference from the gap at rest is noisy. A gap is at Γ. It passes over one filled level for every 20 anions, and up to as many empty ones that are spread over fewer than ten atoms. The optical permittivity is from r²SCAN in VASP.", "check_against_measurements": {"summary": "This method failed its check, against internal photoemission from one group on 12 channels and photoemission from seven groups on silicon. Between channels, a change in the insulator's conduction edge over the channel's valence edge was 0.68 eV off (root mean square), where 0.5 was allowed and predicting no change gives 0.70. A change of insulator was 0.69 eV off for electrons, against 0.64, and 0.87 for holes, against 0.92. Without silica, both were about twice as far off as predicting no change. Against internal photoemission, the conduction edges of insulators other than silica lay 0.5 eV too low on silicon, on average, and 0.5 eV too high on germanium. Barriers for holes were 0.7 eV too high on average, and Al₂O₃'s and HfO₂'s on silicon 0.9 to 2.3 eV too high. Nine of the alloy channels weren't compared, SiGe among them. The channel's gap, which the barrier for electrons subtracts, is unchecked, as are the density, the permittivity and the bonds.", "properties": {}}, "caveats": ["By our own rule, a cell is partly crystallised if its cations' strongest Bragg peak is over half a perfect crystal's. Glassy ones have 0.15 to 0.4 of it, and some lie between.", "The hybrid's gaps of these glasses can miss those of real films by about 2 eV either way. Silica's is 9.9 eV against a measured 8.9 (Afanas'ev and Stesmans, 2000)."], "quench_ps": 14.7, "partly_crystallised": false, "density_g_cm3": 1.791, "optical_permittivity_zz": 2.027, "gap_ev": {"r2scan": 5.768, "hse06": 6.759, "dielectric_dependent_pbe0": 9.844, "dielectric_dependent_pbe0_with_vibrations": 9.635}, "cations": {"B": {"anions_around": 3.0, "median_bond_angstrom": 1.369}, "Ca": {"anions_around": 5.8, "median_bond_angstrom": 2.379}}, "largest_force_left_ev_angstrom": 0.032, "structure_from_learned_potential": {"lattice_angstrom": [[12.162, 0.0, 0.0], [0.0, 12.162, 0.0], [0.0, 0.0, 12.162]], "sites_fractional": [["O", 0.4825, 0.0409, 0.3202], ["O", 0.6583, 0.3448, 0.9399], ["B", 0.7419, 0.8053, 0.102], ["O", 0.8111, 0.894, 0.1113], ["O", 0.7587, 0.4887, 0.9634], ["B", 0.2497, 0.8697, 0.308], ["O", 0.5143, 0.1368, 0.0533], ["O", 0.1932, 0.6281, 0.4189], ["O", 0.093, 0.3779, 0.8741], ["B", 0.021, 0.8762, 0.7748], ["O", 0.4299, 0.5993, 0.5573], ["B", 0.2914, 0.4161, 0.9946], ["O", 0.3145, 0.1147, 0.5726], ["B", 0.8283, 0.5099, 0.5536], ["O", 0.5652, 0.6475, 0.763], ["B", 0.4139, 0.1058, 0.7693], ["O", 0.8198, 0.9036, 0.7071], ["B", 0.2622, 0.515, 0.6729], ["B", 0.6684, 0.2304, 0.3749], ["O", 0.3091, 0.4539, 0.5908], ["B", 0.6176, 0.1183, 0.0852], ["B", 0.9454, 0.6939, 0.8218], ["B", 0.0236, 0.4203, 0.5321], ["B", 0.0872, 0.5974, 0.4403], ["O", 0.1525, 0.541, 0.6749], ["O", 0.1241, 0.8989, 0.4912], ["B", 0.1763, 0.6846, 0.1481], ["O", 0.065, 0.4873, 0.4456], ["O", 0.3284, 0.5522, 0.7561], ["B", 0.2907, 0.6234, 0.8364], ["B", 0.8343, 0.3472, 0.3168], ["O", 0.7744, 0.2633, 0.3425], ["O", 0.6519, 0.793, 0.169], ["O", 0.8453, 0.7815, 0.4723], ["O", 0.3622, 0.6606, 0.9132], ["O", 0.181, 0.6506, 0.8361], ["O", 0.9162, 0.4463, 0.5773], ["O", 0.5351, 0.8323, 0.7494], ["B", 0.2821, 0.6706, 0.3674], ["B", 0.7025, 0.4493, 0.7056], ["B", 0.1367, 0.2042, 0.1489], ["Ca", 0.1915, 0.2026, 0.8856], ["O", 0.6498, 0.9414, 0.3009], ["Ca", 0.9722, 0.3361, 0.7404], ["O", 0.431, 0.969, 0.9834], ["B", 0.4258, 0.9559, 0.2727], ["B", 0.5486, 0.5435, 0.7959], ["O", 0.185, 0.419, 0.0435], ["O", 0.6536, 0.1205, 0.3721], ["O", 0.009, 0.6782, 0.4517], ["O", 0.4848, 0.8715, 0.2215], ["O", 0.5922, 0.4543, 0.7378], ["O", 0.5633, 0.7349, 0.5841], ["O", 0.7625, 0.7278, 0.0242], ["B", 0.1163, 0.9167, 0.6004], ["B", 0.9924, 0.0758, 0.7601], ["O", 0.6637, 0.0141, 0.0783], ["O", 0.7764, 0.4023, 0.7747], ["O", 0.8417, 0.0865, 0.116], ["O", 0.6031, 0.4699, 0.0923], ["Ca", 0.0759, 0.436, 0.2286], ["O", 0.1224, 0.2581, 0.2359], ["B", 0.4611, 0.071, 0.9715], ["O", 0.4703, 0.4289, 0.4771], ["B", 0.4283, 0.5729, 0.9698], ["B", 0.7384, 0.9111, 0.7835], ["B", 0.7735, 0.9982, 0.1035], ["O", 0.8393, 0.6788, 0.8521], ["B", 0.5484, 0.9445, 0.7469], ["Ca", 0.4901, 0.3186, 0.8558], ["O", 0.1774, 0.9948, 0.6498], ["B", 0.3996, 0.1871, 0.5917], ["O", 0.5349, 0.5755, 0.2371], ["O", 0.3568, 0.5011, 0.0281], ["O", 0.6531, 0.9839, 0.7675], ["O", 0.3627, 0.6005, 0.3288], ["O", 0.9999, 0.6094, 0.7699], ["O", 0.4619, 0.0075, 0.7261], ["O", 0.6833, 0.2018, 0.1249], ["O", 0.0181, 0.9792, 0.8157], ["B", 0.5535, 0.7372, 0.697], ["O", 0.8297, 0.594, 0.4806], ["B", 0.4748, 0.6155, 0.3215], ["B", 0.0924, 0.3985, 0.9802], ["B", 0.5445, 0.5599, 0.1267], ["B", 0.666, 0.4406, 0.0049], ["O", 0.8522, 0.9691, 0.5233], ["O", 0.9954, 0.7918, 0.8437], ["O", 0.2433, 0.7571, 0.1173], ["O", 0.7289, 0.4901, 0.6052], ["O", 0.3152, 0.9546, 0.2725], ["B", 0.7827, 0.7525, 0.9162], ["B", 0.9064, 0.3329, 0.026], ["O", 0.8613, 0.279, 0.1143], ["B", 0.1114, 0.6016, 0.7614], ["O", 0.864, 0.3231, 0.9223], ["O", 0.4464, 0.2349, 0.5017], ["B", 0.7951, 0.189, 0.1176], ["O", 0.0716, 0.3384, 0.5791], ["O", 0.1498, 0.1572, 0.0578], ["O", 0.5323, 0.6688, 0.4039], ["B", 0.0731, 0.8927, 0.3909], ["B", 0.8864, 0.8846, 0.4577], ["O", 0.0359, 0.1704, 0.7884], ["B", 0.8605, 0.9818, 0.6342], ["O", 0.1383, 0.8808, 0.3009], ["O", 0.9162, 0.0704, 0.6731], ["B", 0.5026, 0.3223, 0.465], ["O", 0.9984, 0.394, 0.0496], ["O", 0.4968, 0.5129, 0.8895], ["B", 0.2609, 0.0671, 0.6597], ["O", 0.3211, 0.3366, 0.9253], ["B", 0.594, 0.0351, 0.3334], ["O", 0.4415, 0.2027, 0.6953], ["Ca", 0.4036, 0.8036, 0.042], ["O", 0.0489, 0.8527, 0.6657], ["B", 0.5985, 0.8686, 0.2317], ["O", 0.4963, 0.6307, 0.0522], ["O", 0.1126, 0.6134, 0.1872], ["B", 0.8969, 0.6821, 0.4662], ["B", 0.5109, 0.6656, 0.5138], ["O", 0.6, 0.3104, 0.4077], ["O", 0.293, 0.0932, 0.7649], ["O", 0.8975, 0.4236, 0.2984], ["B", 0.7683, 0.3883, 0.8946], ["O", 0.4484, 0.1363, 0.8777], ["O", 0.3012, 0.7808, 0.3544], ["O", 0.7385, 0.8479, 0.8763], ["O", 0.9628, 0.9038, 0.3775], ["B", 0.4026, 0.4915, 0.5408]]}, "structure_after_r2scan": {"lattice_angstrom": [[12.445, 0.129, 0.47], [0.129, 12.302, 0.234], [0.47, 0.234, 11.837]], "sites_fractional": [["O", 0.4765, 0.0182, 0.3128], ["O", 0.6562, 0.3405, 0.953], ["B", 0.7608, 0.8203, 0.0615], ["O", 0.8162, 0.9158, 0.0532], ["O", 0.7269, 0.4997, 0.9519], ["B", 0.2578, 0.8609, 0.301], ["O", 0.5061, 0.1383, 0.0427], ["O", 0.203, 0.616, 0.4037], ["O", 0.0874, 0.3796, 0.8854], ["B", 0.0194, 0.8889, 0.7753], ["O", 0.455, 0.5911, 0.5679], ["B", 0.2772, 0.4062, 0.0099], ["O", 0.3155, 0.1284, 0.5618], ["B", 0.8357, 0.5208, 0.5622], ["O", 0.5583, 0.6379, 0.7757], ["B", 0.4039, 0.1027, 0.7623], ["O", 0.8118, 0.9388, 0.7284], ["B", 0.2788, 0.5101, 0.666], ["B", 0.6722, 0.1985, 0.3812], ["O", 0.3349, 0.449, 0.5861], ["B", 0.6078, 0.1207, 0.0699], ["B", 0.9548, 0.7012, 0.7938], ["B", 0.0244, 0.4296, 0.5383], ["B", 0.0976, 0.6015, 0.4403], ["O", 0.1786, 0.5539, 0.6516], ["O", 0.1389, 0.9382, 0.4834], ["B", 0.1705, 0.6663, 0.1612], ["O", 0.0608, 0.4966, 0.4417], ["O", 0.327, 0.5315, 0.7629], ["B", 0.2882, 0.6128, 0.8335], ["B", 0.8439, 0.2884, 0.3375], ["O", 0.7828, 0.2034, 0.3469], ["O", 0.673, 0.8034, 0.1361], ["O", 0.8775, 0.7995, 0.5218], ["O", 0.3483, 0.6458, 0.9157], ["O", 0.1875, 0.6568, 0.8178], ["O", 0.915, 0.4475, 0.5827], ["O", 0.4971, 0.8172, 0.7671], ["B", 0.295, 0.669, 0.3712], ["B", 0.7004, 0.4491, 0.7063], ["B", 0.1414, 0.1913, 0.1699], ["Ca", 0.1842, 0.2041, 0.8995], ["O", 0.6525, 0.9469, 0.2681], ["Ca", 0.9709, 0.3393, 0.7531], ["O", 0.4329, 0.9657, 0.9906], ["B", 0.4329, 0.9384, 0.2543], ["B", 0.5418, 0.5327, 0.8053], ["O", 0.1684, 0.4069, 0.0587], ["O", 0.6247, 0.1016, 0.3826], ["O", 0.0318, 0.6888, 0.4709], ["O", 0.5001, 0.8602, 0.2024], ["O", 0.5909, 0.4483, 0.7438], ["O", 0.5626, 0.7385, 0.5963], ["O", 0.7936, 0.7385, 0.9918], ["B", 0.1178, 0.9527, 0.5954], ["B", 0.9894, 0.0863, 0.7811], ["O", 0.6648, 0.0299, 0.0316], ["O", 0.7714, 0.3993, 0.7743], ["O", 0.8277, 0.1067, 0.0777], ["O", 0.5817, 0.4655, 0.1004], ["Ca", 0.0696, 0.4219, 0.2486], ["O", 0.12, 0.2453, 0.2569], ["B", 0.4546, 0.0674, 0.9687], ["O", 0.5079, 0.4292, 0.4791], ["B", 0.4094, 0.56, 0.9797], ["B", 0.7127, 0.903, 0.7657], ["B", 0.7714, 0.0166, 0.0551], ["O", 0.8477, 0.6809, 0.8073], ["B", 0.5172, 0.9266, 0.7452], ["Ca", 0.487, 0.3065, 0.8788], ["O", 0.1629, 0.033, 0.6489], ["B", 0.405, 0.1886, 0.5778], ["O", 0.5519, 0.6008, 0.2336], ["O", 0.3358, 0.4904, 0.0433], ["O", 0.623, 0.9602, 0.737], ["O", 0.3854, 0.6063, 0.345], ["O", 0.0202, 0.6266, 0.7377], ["O", 0.4344, 0.9943, 0.7305], ["O", 0.6594, 0.1919, 0.1346], ["O", 0.0115, 0.9837, 0.8287], ["B", 0.5399, 0.7297, 0.7125], ["O", 0.8509, 0.6167, 0.5034], ["B", 0.4929, 0.6313, 0.3278], ["B", 0.0807, 0.3926, 0.9951], ["B", 0.534, 0.5631, 0.1301], ["B", 0.6468, 0.4399, 0.0083], ["O", 0.8726, 0.9927, 0.5383], ["O", 0.9917, 0.7949, 0.8338], ["O", 0.245, 0.7331, 0.1364], ["O", 0.7313, 0.4992, 0.6056], ["O", 0.3253, 0.9352, 0.2452], ["B", 0.783, 0.7443, 0.8787], ["B", 0.8895, 0.3422, 0.0402], ["O", 0.8225, 0.292, 0.1242], ["B", 0.129, 0.6144, 0.7368], ["O", 0.8592, 0.3508, 0.9323], ["O", 0.4494, 0.2455, 0.486], ["B", 0.7696, 0.1975, 0.1116], ["O", 0.079, 0.3557, 0.5903], ["O", 0.1604, 0.1428, 0.0788], ["O", 0.5455, 0.683, 0.4083], ["B", 0.0869, 0.9071, 0.3919], ["B", 0.9088, 0.901, 0.4843], ["O", 0.0284, 0.1758, 0.8179], ["B", 0.8652, 0.0089, 0.6524], ["O", 0.1492, 0.876, 0.2994], ["O", 0.92, 0.0924, 0.692], ["B", 0.5247, 0.321, 0.4617], ["O", 0.9853, 0.3813, 0.0699], ["O", 0.4832, 0.4979, 0.9006], ["B", 0.2538, 0.0906, 0.6546], ["O", 0.3138, 0.3278, 0.9416], ["B", 0.5852, 0.0226, 0.3219], ["O", 0.4482, 0.1887, 0.6805], ["Ca", 0.3905, 0.797, 0.0305], ["O", 0.0514, 0.8821, 0.6602], ["B", 0.6108, 0.8701, 0.2028], ["O", 0.4713, 0.6208, 0.0579], ["O", 0.0979, 0.6002, 0.1929], ["B", 0.9223, 0.6993, 0.4973], ["B", 0.5242, 0.6694, 0.5225], ["O", 0.6261, 0.2938, 0.4139], ["O", 0.284, 0.1102, 0.7611], ["O", 0.9044, 0.3658, 0.3357], ["B", 0.7578, 0.3961, 0.8971], ["O", 0.4352, 0.1303, 0.872], ["O", 0.306, 0.7795, 0.3633], ["O", 0.7055, 0.8134, 0.8378], ["O", 0.9782, 0.9117, 0.3893], ["B", 0.4321, 0.4872, 0.5419]]}, "run_times": ["r²SCAN and HSE06 on the channel's crystal in our DFT code (8 atoms): 64 s on 16 vCPUs (AMD EPYC).", "melt, quench and vibrations of the glass with PET-MAD, 6 runs (130 atoms): 1,151 to 3,018 s each on 4 vCPUs (AMD EPYC, Intel Xeon).", "r²SCAN relaxation of the glass in our DFT code, 6 runs (130 atoms): 598 to 2,719 s each on 16 vCPUs (AMD EPYC, Intel Xeon).", "levels of the glass in our DFT code, once with HSE06 and twice with dielectric-dependent PBE0, 6 runs (130 atoms): 242 to 724 s each on 16 vCPUs (AMD EPYC, Intel Xeon).", "melt and quench of the insulator on the channel with PET-MAD, 10 runs (296 atoms): 656 to 1,922 s each on 16 vCPUs (AMD EPYC, Intel Xeon).", "r²SCAN relaxation of the stack in our DFT code, 10 runs (296 atoms): 327 to 1,690 s each on 16 vCPUs (AMD EPYC, Intel Xeon)."]}